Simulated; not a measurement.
{"formula": "Ba3SiO", "space_group": "Pnma", "property": "phonon spectrum", "method": {"name": "harmonic phonons by finite displacements in r²SCAN+rVV10", "program": "The DFT code for the forces and phonopy 4.13 for the interpolation, with our own scripts for the force constants and sums", "known_error": "In our tests of r²SCAN on insulators without moments, the highest optical frequency at Γ, without any longitudinal shift, was typically 1.3% from the measured one (91 crystals) and the entropy at 298 K 1.2% (62), with nine in ten within about 6 and 4%, but one soft polar mode was 30% too low."}, "notes": ["The force constants are from frozen waves at 8 distinct wavevectors, on a superlattice that is at least 15 Å across.", "The LO–TO splitting is from Born charges and ε∞ found by perturbation theory with r²SCAN.", "The sums over the modes are given whether or not the crystal survives to each temperature, and leave out anharmonicity and thermal expansion.", "An instability between the calculated wavevectors could be missed, as could a weak one to a uniform strain.", "The Debye temperature is that of a Debye spectrum with the same mean frequency, and can lie far from the usual one, which rests on the sound waves.", "The dispersion's lines are in the reciprocal axes of the conventional cell, and run from Γ up to the wave that doubles the primitive cell. A point with * is interpolated, which is least sure for the lowest branches, and can make a real mode imaginary. At ζ = 0 the longitudinal modes have their shift for that direction.", "Wavevectors q are in the reciprocal axes of the conventional cell."], "caution": "The crystal's structure or ground state is in some doubt; see the notes after the results.", "values": {"has_imaginary_modes": false, "highest_frequency_cm-1": 308, "optical_frequencies_at_gamma_cm-1": [34, 35, 35, 37, 44, 47, 52, 54, 56, 61, 63, 64, 65, 68, 68, 68, 74, 75, 79, 89, 91, 100, 100, 101, 102, 104, 106, 108, 111, 112, 115, 131, 136, 142, 145, 148, 155, 157, 160, 168, 179, 181, 182, 184, 184, 191, 193, 195, 197, 198, 213, 289, 294, 295, 296, 300, 308], "frequencies_at_zone_boundary_cm-1": {"q = (0, 1/2, 0)": [29, 29, 31, 31, 36, 36, 40, 40, 52, 52, 52, 52, 56, 56, 58, 58, 67, 67, 70, 70, 81, 81, 92, 92, 93, 93, 104, 104, 108, 108, 109, 109, 113, 113, 137, 137, 145, 145, 154, 154, 163, 163, 180, 180, 180, 180, 193, 193, 194, 194, 203, 203, 253, 253, 269, 269, 293, 293, 306, 306], "q = (0, 1/2, 1/2)": [31, 31, 35, 35, 41, 41, 42, 42, 44, 44, 44, 44, 70, 70, 72, 72, 74, 74, 79, 79, 83, 83, 85, 85, 89, 89, 90, 90, 98, 98, 103, 103, 132, 132, 133, 133, 146, 146, 149, 149, 164, 164, 171, 171, 194, 194, 194, 194, 244, 244, 249, 249, 251, 251, 256, 256, 272, 272, 278, 278], "q = (1/2, 1/2, 0)": [32, 32, 32, 32, 38, 38, 38, 38, 53, 53, 53, 53, 72, 72, 72, 72, 74, 74, 74, 74, 85, 85, 85, 85, 94, 94, 94, 94, 102, 102, 102, 102, 132, 132, 132, 132, 152, 152, 152, 152, 171, 171, 171, 171, 188, 188, 188, 188, 247, 247, 247, 247, 254, 254, 254, 254, 273, 273, 273, 273], "q = (0, 0, 1/2)": [33, 33, 41, 41, 42, 42, 43, 43, 44, 44, 54, 54, 58, 58, 63, 63, 67, 67, 80, 80, 80, 80, 85, 85, 89, 89, 100, 100, 102, 102, 105, 105, 124, 124, 137, 137, 147, 147, 153, 153, 158, 158, 176, 176, 189, 189, 192, 192, 205, 205, 249, 249, 251, 251, 264, 264, 277, 277, 295, 295], "q = (1/2, 0, 1/2)": [33, 33, 36, 36, 40, 40, 54, 54, 56, 56, 59, 59, 64, 64, 64, 64, 72, 72, 72, 72, 76, 76, 89, 89, 91, 91, 102, 102, 103, 103, 107, 107, 110, 110, 139, 139, 156, 156, 156, 156, 161, 161, 172, 172, 188, 188, 190, 190, 199, 199, 203, 203, 222, 222, 290, 290, 295, 295, 307, 307], "q = (1/2, 0, 0)": [34, 34, 38, 38, 41, 41, 43, 43, 51, 51, 55, 55, 56, 56, 65, 65, 69, 69, 80, 80, 83, 83, 90, 90, 92, 92, 96, 96, 103, 103, 105, 105, 125, 125, 138, 138, 154, 154, 159, 159, 166, 166, 176, 176, 183, 183, 190, 190, 194, 194, 254, 254, 255, 255, 262, 262, 271, 271, 294, 294], "q = (1/2, 1/2, 1/2)": [41, 41, 41, 41, 44, 44, 44, 44, 53, 53, 53, 53, 61, 61, 61, 61, 72, 72, 72, 72, 87, 87, 87, 87, 96, 96, 96, 96, 101, 101, 101, 101, 127, 127, 127, 127, 157, 157, 157, 157, 169, 169, 169, 169, 195, 195, 195, 195, 204, 204, 204, 204, 255, 255, 255, 255, 300, 300, 300, 300]}, "dispersion_cm-1": {"(ζ, 0, 0)": {"ζ = 0": [0, 0, 0, 34, 35, 35, 37, 44, 47, 52, 54, 56, 61, 63, 64, 65, 68, 68, 68, 74, 77, 79, 89, 91, 100, 100, 101, 102, 104, 106, 107, 112, 112, 115, 136, 142, 145, 148, 155, 157, 160, 164, 168, 179, 181, 181, 184, 185, 191, 193, 197, 198, 213, 245, 289, 294, 295, 298, 300, 308], "ζ = 1/4*": [22, 24, 35, 35, 36, 37, 38, 50, 51, 54, 55, 55, 57, 60, 60, 63, 64, 69, 70, 74, 80, 88, 91, 92, 94, 96, 100, 100, 101, 101, 110, 112, 116, 120, 133, 147, 150, 152, 152, 158, 163, 166, 167, 180, 183, 185, 188, 189, 190, 193, 212, 215, 232, 252, 285, 285, 288, 291, 294, 300], "ζ = 1/2": [34, 34, 38, 38, 41, 41, 43, 43, 51, 51, 55, 55, 56, 56, 65, 65, 69, 69, 80, 80, 83, 83, 90, 90, 92, 92, 96, 96, 103, 103, 105, 105, 125, 125, 138, 138, 154, 154, 159, 159, 166, 166, 176, 176, 183, 183, 190, 190, 194, 194, 254, 254, 255, 255, 262, 262, 271, 271, 294, 294]}, "(0, ζ, 0)": {"ζ = 0": [0, 0, 0, 34, 35, 35, 37, 45, 47, 52, 54, 56, 61, 63, 64, 65, 68, 68, 68, 74, 75, 79, 89, 91, 100, 101, 102, 102, 104, 106, 107, 111, 112, 115, 131, 136, 142, 148, 155, 157, 160, 166, 168, 179, 181, 184, 184, 191, 193, 195, 197, 197, 213, 239, 289, 294, 295, 296, 306, 308], "ζ = 1/4*": [16, 17, 30, 34, 34, 35, 36, 42, 49, 51, 52, 55, 57, 58, 59, 65, 68, 70, 72, 74, 75, 82, 86, 89, 98, 100, 102, 104, 105, 107, 110, 110, 113, 113, 133, 139, 141, 148, 155, 155, 160, 166, 173, 179, 181, 183, 189, 192, 194, 194, 197, 211, 215, 247, 281, 289, 293, 294, 306, 307], "ζ = 1/2": [29, 29, 31, 31, 36, 36, 40, 40, 52, 52, 52, 52, 56, 56, 58, 58, 67, 67, 70, 70, 81, 81, 92, 92, 93, 93, 104, 104, 108, 108, 109, 109, 113, 113, 137, 137, 145, 145, 154, 154, 163, 163, 180, 180, 180, 180, 193, 193, 194, 194, 203, 203, 253, 253, 269, 269, 293, 293, 306, 306]}, "(0, 0, ζ)": {"ζ = 0": [0, 0, 0, 34, 35, 35, 37, 44, 47, 52, 54, 56, 63, 63, 64, 65, 68, 68, 68, 74, 75, 79, 89, 91, 100, 100, 101, 102, 104, 106, 107, 111, 112, 116, 131, 136, 142, 145, 155, 157, 160, 161, 168, 179, 181, 182, 184, 184, 193, 195, 197, 198, 213, 249, 293, 294, 296, 296, 300, 308], "ζ = 1/4*": [22, 23, 34, 35, 39, 40, 45, 47, 48, 49, 50, 53, 54, 57, 61, 63, 67, 70, 72, 72, 74, 88, 89, 90, 95, 96, 98, 99, 102, 104, 109, 110, 118, 120, 130, 141, 144, 148, 151, 151, 160, 165, 165, 183, 184, 185, 186, 196, 197, 197, 211, 215, 232, 256, 282, 283, 290, 295, 295, 299], "ζ = 1/2": [33, 33, 41, 41, 42, 42, 43, 43, 44, 44, 54, 54, 58, 58, 63, 63, 67, 67, 80, 80, 80, 80, 85, 85, 89, 89, 100, 100, 102, 102, 105, 105, 124, 124, 137, 137, 147, 147, 153, 153, 158, 158, 176, 176, 189, 189, 192, 192, 205, 205, 249, 249, 251, 251, 264, 264, 277, 277, 295, 295]}}, "density_of_states": {"bin_width_cm-1": 20, "percent_of_modes": [0, 8, 14, 11, 13, 8, 4, 8, 6, 8, 4, 3, 3, 3, 6, 1]}, "mean_frequency_cm-1": 130, "mean_frequency_by_element_cm-1": {"Ba": 79, "Si": 168, "O": 244}, "debye_temperature_of_the_mean_frequency_K": 249, "widest_gap_cm-1": 0, "zero_point_energy_meV_per_atom": 24.2, "vibrational_free_energy_meV_per_atom": {"50 K": 23, "100 K": 16, "200 K": -11, "298 K": -49, "600 K": -210, "1000 K": -484}, "vibrational_entropy_J_per_K_mol_atoms": {"50 K": 7.8, "100 K": 18.2, "200 K": 32.7, "298 K": 42.0, "600 K": 59.1, "1000 K": 71.7}, "isochoric_heat_capacity_J_per_K_mol_atoms": {"50 K": 11.4, "100 K": 18.4, "200 K": 22.8, "298 K": 23.9, "600 K": 24.7, "1000 K": 24.8}, "isochoric_specific_heat_at_298_K_J_per_g_K": 0.262, "mean_on_site_force_constant_N_per_m": {"Ba": 62, "Si": 50, "O": 58}, "rms_displacement_along_one_axis_at_298_K_Å": {"Ba": 0.126, "Si": 0.127, "O": 0.113}, "rms_displacement_along_one_axis_at_0_K_Å": {"Ba": 0.044, "Si": 0.064, "O": 0.068}, "rms_displacement_by_axis_at_298_K_Å": {"Ba": {"a": 0.13, "b": 0.124, "c": 0.125}, "Si": {"a": 0.131, "b": 0.126, "c": 0.125}, "O": {"a": 0.112, "b": 0.114, "c": 0.114}}}, "structure": {"cell": {"a": 7.574, "b": 10.689, "c": 7.505}, "sites": [["Ba", "4c", 0.0147, 0.25, 0.0726], ["Ba", "8d", 0.2161, 0.0378, 0.7153], ["Si", "4c", 0.4698, 0.25, 0.9904], ["O", "4a", 0, 0, 0]], "relaxed_in": "r²SCAN+rVV10", "starting_structure": "a calculated one from the Materials Project"}, "ground_state": {"method": "r²SCAN+rVV10", "program": "dft", "energy_above_hull_meV_per_atom": 0, "magnetic_order": "none"}, "notes_on_the_results": {"notes": ["The optical frequencies at Γ are without the shift of the longitudinal modes, which takes none above the highest.", "The zone's boundary is listed only where a wave doubles the cell. The softest mode there has 93% of its kinetic energy on Ba, and moves the atoms mostly along c. Ba moves furthest.", "The spectrum has no gap wider than 6 cm⁻¹.", "The remaining notes are on the crystal's structure and ground state.", "In r²SCAN+rVV10, a gap as narrow as this crystal's is often half the real one, or less."]}, "run_times": {"this_property": ["r²SCAN+rVV10 single point, 81 runs: from 23 s (20 atoms, 128 k-points) to 2.2 min (40 atoms, 64 k-points) on 16 vCPUs (AMD EPYC), summing to 1.9 h.", "r²SCAN DFPT permittivity and Born charges with their ground state (20 atoms, 72 k-points, 486-point k-mesh for the density and further k-points of its own for the field's response): 3.0 min on 16 vCPUs (AMD EPYC).", "phonopy, phonon spectrum and thermal properties from given force constants (20 atoms): 4 s on 4 vCPUs (AMD EPYC).", "phonopy, phonon density of states from given force constants (20 atoms): 2 s on 4 vCPUs (AMD EPYC).", "phonopy, phonon dispersion from given force constants (20 atoms): 2 s on 4 vCPUs (AMD EPYC).", "Together these used 31 vCPU-hours."]}}